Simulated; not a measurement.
{"formula": "BaCuSeF", "space_group": "P4/nmm", "property": "an insulator's quasiparticle gap, as photoemission measures it", "method": {"name": "G₀W₀, starting from the crystal as relaxed in r²SCAN", "program": "dft", "settings": {"start": "HSE06"}, "as_run": ["G₀W₀ from HSE06, by the DFT code, on the structure that r²SCAN relaxed in the DFT code, with the screening's full dependence on frequency and without spin–orbit coupling or phonons."], "by_quantity": ["band gap, least direct gap: G₀W₀ from HSE06"], "in_general": "One step of many-body perturbation theory corrects a starting functional's band edges for screened exchange and correlation. Excitons, phonons and spin–orbit coupling, which usually lower absorption edges, are left out. Started from r²SCAN it averaged 0.1 eV above 24 simple solids' measured gaps, and started from HSE06 0.3, scattering by 0.2. Those tests extrapolated the basis, where this calculation takes the DFT code's correction for it, and their errors needn't hold where compact d or f levels form a band edge. The DFT code calculates the quasiparticle levels. Our own scripts extrapolate them in k-points, apply the DFT code's correction for the incomplete basis, interpolate the corrections onto the crystal's denser bands, and for heavy atoms may estimate spin–orbit coupling from its effect in r²SCAN."}, "notes": ["G₀W₀ from HSE06, by the DFT code, on the structure that r²SCAN relaxed in the DFT code, with the screening's full dependence on frequency and without spin–orbit coupling or phonons."], "caution": "Some of these results are doubtful; see the notes after them.", "values": {"band_gap_by_G₀W₀_from_HSE06_in_eV": 3.29, "least_direct_gap_by_G₀W₀_from_HSE06_in_eV": 3.29, "excess_of_the_least_direct_gap_over_the_band_gap_by_G₀W₀_from_HSE06_in_eV": 0}, "structure": {"origin_choice": 2, "cell": {"a": 4.221, "c": 9.17}, "sites": [["Ba", "2c", 0.25, 0.25, 0.3288], ["Cu", "2a", 0.75, 0.25, 0], ["Se", "2c", 0.25, 0.25, 0.8483], ["F", "2b", 0.75, 0.25, 0.5]], "relaxed_in": "r²SCAN", "starting_structure": "a calculated one from the Materials Project"}, "notes_on_the_results": {"notes": ["Band gap by G₀W₀: 3.29 eV, direct, at Γ. Other k-points, in another valley or along a flat band, lie so near an edge in energy that whether the gap is direct is too close to tell. Taken at face value, the valence band is 0.01 eV lower at Z than at Γ.", "In HSE06, G₀W₀'s two edge states lie 2.55 eV apart. With bare exact exchange in place of HSE06's exchange and correlation they would lie 9.7 eV apart, so screening takes back 6.4 eV. The quasiparticles' weights Z are 0.78 at the top and 0.82 at the bottom.", "Convergence: 50 k-points, with the screening and the empty bands cut off at 100 eV, give an unconverged 2.79 eV between the final edge states. Extrapolating the mesh, from 16 and 50 points, changes that by +0.01 eV. The DFT code's own correction for the incomplete basis, taken from two further runs on that finer mesh, one without it and one with it and with the program's own choice of bands and screening cutoff, changes those states' separation by +0.49 eV. The numerical error is about ±0.25 eV, mostly from the basis. That error's share from the basis isn't measured for this crystal, but is taken as 40% of the correction, and at least 0.25 eV.", "The compact d levels of Cu converge very slowly with the basis in GW, so where they form a band edge, the gap rests on the DFT code's correction for that basis, and may be off by a few tenths of an eV. Spin–orbit coupling narrows r²SCAN's gap by 0.05 eV."], "on_the_method": {"caveats": ["The compact d levels of Cu converge very slowly with the basis in GW, so where they form a band edge, the gap rests on the DFT code's correction for that basis, and may be off by a few tenths of an eV.", "The numerical error is about ±0.25 eV, mostly from the basis. That error's share from the basis isn't measured for this crystal, but is taken as 40% of the correction, and at least 0.25 eV."], "uncertainty_of_the_calculation": {"band gap": "0.25 eV"}}}, "run_times": {"this_calculation": ["G₀W₀@HSE06 quasiparticle energies with their ground state (8 atoms, 16 k-points, 423 bands, 100 eV screening cutoff): 63 s on 4 vCPUs (AMD EPYC).", "G₀W₀@HSE06 quasiparticle energies with their ground state (8 atoms, 50 k-points, 423 bands, 100 eV screening cutoff): 34 s on 16 vCPUs (AMD EPYC).", "G₀W₀@HSE06 quasiparticle energies without the basis correction, with their ground state (8 atoms, 50 k-points, 423 bands, 100 eV screening cutoff): 95 s on 4 vCPUs (Intel Xeon).", "G₀W₀@HSE06 quasiparticle energies with the basis correction, with their ground state (8 atoms, 50 k-points, 279 bands, 100 eV screening cutoff): 99 s on 4 vCPUs (Intel Xeon).", "r²SCAN single point with band energies (8 atoms, 64 k-points, bands at 13 k-points): 9 s on 4 vCPUs (Intel Xeon Platinum 8488C).", "r²SCAN+SOC single point with band energies (8 atoms, 64 k-points, with a search for the band edges over many further k-points): 13 s on 16 vCPUs (AMD EPYC).", "Together these used 30 vCPU-minutes."]}}